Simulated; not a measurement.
{"formula": "KIn2PaCl8", "space_group": "P2/m", "property": "Bader charges", "method": {"name": "r²SCAN+rVV10, with Bader's analysis of the density", "program": "our DFT code", "known_error": "In our tests on over 100 crystals, our DFT code's and VASP's mean charges of an element differed by 0.01 e in the median, and by about 0.3 e at most, in perchlorates, where our DFT code's match a calculation with all the electrons."}, "notes": ["Sites are numbered by element in the order of the structure's list, and are given only where an element's atoms differ by 0.05 e or more.", "A Bader charge is not an oxidation state: in a salt it's usually smaller, and in an alloy it also counts how the atoms share the space.", "Our own script averages the atoms' charges, and gives any maximum of the density on a bond between two like atoms of a non-metal or metalloid to those atoms.", "The values leave out spin–orbit coupling.", "The remaining notes are on the crystal's structure and ground state.", "Few compounds of Pa have been made, so a missing competing phase is likelier than usual.", "Where empty 5f levels set the gap, that in r²SCAN+rVV10 can be far narrower than a hybrid functional's, and we haven't tested it against measurement.", "With spin–orbit coupling a gap in r²SCAN+rVV10 is usually too narrow, so it needn't be nearer the real one than the gap without."], "caution": "The crystal's structure or ground state is in some doubt; see the notes after the results.", "structure": {"cell": {"a": 5.894, "b": 9.19, "c": 7.512, "beta": 104.49}, "sites": [["K", "1a", 0, 0, 0], ["In", "2l", 0.5, 0.2265, 0.5], ["Pa", "1b", 0, 0.5, 0], ["Cl", "2m", 0.5014, 0, 0.2534], ["Cl", "2n", 0.4165, 0.5, 0.1946], ["Cl", "4o", 0.0665, 0.2965, 0.7815]], "relaxed_in": "r²SCAN+rVV10", "starting_structure": "a calculated one from the Alexandria database"}, "values": {"mean_charges_e": {"K": 0.88, "In": 0.82, "Pa": 2.65, "Cl": -0.64}, "charges_of_unlike_sites_e": {"Cl1": -0.74, "Cl2": -0.59, "Cl3": -0.62}, "mean_basin_volumes_Å3": {"K": 22.4, "In": 31.8, "Pa": 17.8, "Cl": 33.6}}, "ground_state": {"method": "r²SCAN+rVV10", "program": "our DFT code", "energy_above_hull_meV_per_atom": 82, "magnetic_order": "none"}, "notes_on_the_results": {"notes": ["The basins leave out 5% of the cell, where the density is under 0.001 electrons per bohr³.", "The remaining notes are on the crystal's structure and ground state.", "The crystal's relaxation moved far from the starting structure.", "The crystal's strongest bonds, judged by their lengths, formed layers before its relaxation, and now form a three-dimensional network."]}, "run_times": {"this_property": ["Our DFT code, r²SCAN+rVV10 single point with Bader charges (12 atoms, 96 k-points): 10 s on 16 vCPUs (AMD EPYC)."]}}